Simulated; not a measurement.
{"formula": "Fe3PtN", "space_group": "Pm-3m", "property": "electric field gradients and quadrupole couplings", "method": {"name": "r²SCAN", "program": "dft", "known_error": "In our tests on 74 crystals, none a known magnet or with a U, 83 quadrupole couplings lay typically 10% from the measured ones, but small ones can be far off, and in four salts with nearly degenerate d orbitals Fe's Mössbauer splittings were mostly 1.6 to 3 times too large."}, "notes": ["The gradients are for atoms at rest. Vzz is the tensor's principal value of largest size.", "Spin–orbit coupling is left out, which can move the gradients at and beside Pt. In our tests it moved some heavy elements' by next to nothing, and Bi's in Bi₂Se₃ by over half.", "The gradients are those of the magnetic state, whose order, uneven filling of the orbitals or slight distortion can give a site a gradient or an asymmetry that the structure's symmetry forbids. Where it makes a site's atoms differ, the largest is given.", "The remaining notes are on the crystal's structure and ground state.", "r²SCAN can give a metal moments that are too large, or that the real one lacks, and can choose the wrong order."], "values": {"sites": {"Fe": {"Vzz_1e21_V_per_m2": -3.98, "asymmetry": 0.0, "Vzz_axis": "along ⟨100⟩ (towards a neighbouring N)"}, "Pt": {"Vzz_1e21_V_per_m2": 0.0}, "N": {"Vzz_1e21_V_per_m2": 0.0}}}, "structure": {"cell": {"a": 3.846}, "sites": [["Fe", "3c", 0, 0.5, 0.5], ["Pt", "1a", 0, 0, 0], ["N", "1b", 0.5, 0.5, 0.5]], "relaxed_in": "r²SCAN", "starting_structure": "a calculated one from the Materials Project"}, "ground_state": {"method": "r²SCAN", "program": "dft", "energy_above_hull_meV_per_atom": 0, "magnetic_order": "ferromagnetic"}, "notes_on_the_results": {"notes": ["By Löwdin's projections, Fe's d orbitals hold 6.59 electrons, and dxy + dx²−y² − (dxz + dyz)/2 − dz² is +0.18, with z along the axis of Vzz. These counts move charge from anions to cations, so they compare only between sites with like neighbours, and to about 0.03 electron. A positive imbalance makes Vzz more positive, but uneven p orbitals, which aren't counted, often outweigh it."]}, "run_times": {"this_property": ["r²SCAN single point with electric field gradients, 2 runs (5 atoms, spin-polarised): 30 s (3,456 k-points) and 50 s (6,750 k-points) on 4 vCPUs (AMD EPYC).", "r²SCAN single point (5 atoms, 1,458 k-points, spin-polarised): 15 s on 4 vCPUs (AMD EPYC).", "Together these used 6.3 vCPU-minutes."]}}